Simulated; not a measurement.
{"subject": "A step of wet etching: the Zr–N bond of ZrF₃–NHZr(OH)₃, attacked in water by water, with 3 further water molecules", "context": "The cluster is a free molecule that stands for one site of the oxidised surface of a nitride of Zr, with no lattice to hold it. A metal starts with at most four neighbours here, fewer than it has in many solids, and so may react far more easily than its film. Its levels include its uptake of water, which is taken to be fast, so they aren't like for like with a nonmetal's. It can take up only the case's own few waters, which it shares with any second metal, so it may still have too few. The etchant is met in rinses and every aqueous bath. Clusters and etchants are crossed systematically, so this needn't be a workable etch, and one step's rate isn't a film's etch rate.", "cluster_smiles": "[OH][Zr]([OH])([OH])[NH:2][Zr:1]([F])([F])[F]", "etchant_smiles": "[OH2:3]", "numbered_atoms": "1 is the centre, 2 leaves it, and 3 or an atom like it attacks. Protons on N, O, S and halogens are free to move, so the names are of the starting forms.", "total_charge": 0, "method": {"search": "A learned potential (OrbMol-v2), with a correction for the solvent that we fitted to DFT, searched at random for the complexes, intermediates and saddles, with protons passing directly or by way of the other molecules. It kept only paths on which the named etchant breaks the named bond, though a water may bind the centre too, and which leave the cluster's other bonds whole. So an attack by another of the molecules, on another bond or on a capping group may be faster. It also left out structures with a further bridge to a metal, which can be much lower. Most of that search ran on a quicker network that we taught to copy the potential, which then refined the lowest. A second search tried more of the waters on each metal, and other ways of sharing them and their protons, at the minima and saddles of the likelier paths, and a third did so again at those that then seemed to decide the barrier. DFT converged those that seemed clearly lower, and ωB97M-V chose among them. B3LYP-D4 binds each of a metal's ligands about 10 kJ/mol more weakly than ωB97M-V. That, and its liking for H₃O⁺, were then allowed for in choosing those forms, the paths and the side wells. All structures are closed shells, so no path by way of radicals, or of the solid's own electrons and holes, was searched.", "structures_and_vibrations": "B3LYP-D4 in PySCF, in a C-PCM continuum of water with SMD's radii (but at least 2 Å for metals), then converged the lowest candidates, followed each saddle downhill to both its ends by relaxations in short steps, and gave the vibrations, by differences of its forces. Its basis is def2-SVP on H to F, and def2-TZVP on heavier atoms without the main groups' f functions, with diffuse functions on N, chalcogens and halogens. Every structure, vibration and energy here is from DFT or beyond. ", "energies": "Final energies are single points by PySCF, in the def2-TZVPD basis with density fitting, in SMD's continuum of water at 25 °C, with SMD18's radii for Br and I and at least 2 Å for each metal. Elements past Kr have def2's scalar-relativistic core potentials, and there is no other relativity, no spin–orbit coupling and no counterpoise correction. The second continuum is C-PCM, with 1.2 times the van der Waals radii (1.32 Å for H, and at least 2.4 Å for metals) and no surface tensions. The values in a vacuum are on the same structures. There most ions with two or more negative charges don't bind their last electrons, which only the basis holds in. CCSD(T) is a composite estimate of its basis limit in a vacuum, with ωB97M-V's solvation energy added: Hartree–Fock in quadruple zeta, MP2's correlation extrapolated from triple and quadruple zeta (both by PySCF), and Psi4's DLPNO-CCSD(T) less its local MP2 in triple zeta, with its normal cut-offs, but for a tight one on pairs and looser ones on triples. The bases are jun-cc-pV(n+d)Z for H, B to F and Al to Cl, cc-pwCVnZ for the d block, and aug-cc-pwCVnZ less its highest diffuse shell for the heavier p block, with core potentials from Cu on. The d block's outer cores and the heavier p block's d shells are correlated, and other cores are frozen. On 14 small reactions of ours, the local approximation was 0.014 eV (0.6% of their mean size) from canonical CCSD(T) on average, and at most 0.04 eV (3%), and bound every complex a little too weakly.", "charges_and_bond_orders": "Charges, Wiberg's bond orders (both in intrinsic atomic orbitals) and frontier levels are ωB97M-V's in SMD. Atoms are numbered by their lines in that point's own structure, and angles are in degrees.", "free_energies": "A free energy adds to each method's energy the zero-point and thermal terms of a rigid rotor and harmonic oscillator, with Grimme's free-rotor entropy for soft modes, at 1 mol/L. Each state is the lowest arrangement that was found for it, with no symmetry number or entropy of conformers, so values are for one bond. Changes of conformer and of hydrogen bonds, the moves of protons away from an intermediate's centre or within the reactants' and products' complexes, and a metal's uptake of water are all taken to be fast.", "barriers_and_rates": "The barrier is the largest rise in free energy along the path, from the separate reactants, their complex, or any intermediate that is reached before that rise's top. B3LYP-D4, with estimated thermal terms, judges which minima off the path are so reached. But where such a minimum seemed deep enough to raise the barrier, and its way in lay within about 30 kJ/mol of that top, ωB97M-V at 25 °C settles it for all methods. Every method's barrier is along the path that is lowest by ωB97M-V, which needn't be its own lowest. Rates are Eyring's, with no tunnelling or recrossing. The continuum is that of pure water at 25 °C at every temperature, which is a rough stand-in for a hot or concentrated bath, and its own entropy is counted in the energy. Bringing molecules together costs a gas's entropy here, so a barrier from the separate reactants probably grows too fast with temperature, by roughly 15 kJ/mol in 100 K, and these rates give no reliable activation energy."}, "known_errors": "These calculations missed their check against measurements, in every method. On 31 measured rates of molecules in water, ωB97M-V's barriers are 13 kJ/mol (17%) off on average, which is over a hundredfold in rate. It orders 49 of 53 clearly different pairs of molecules' rates rightly, but its differences are about as far off as the measured ones are large. Against 19 etch rates of Si, Ge and their compounds, each taken as one site's barrier, it's 27 kJ/mol (30%) off, and orders only 16 of 21 clear pairs rightly, so it doesn't predict selectivities. Its 22 activation energies are 30 kJ/mol (51%) too low on average. No molecule tested an oxidation, fluoride's attack on Si, or any bond of Si or Ge but Si–O, and nothing tested HfO₂, ZrO₂, a low-k film or any III–V compound but AlN. For metals, ωB97M-V's barriers are 15 kJ/mol (29%) too low on average for eight exchanges on dissolved Al and Ga. Against nine etch rates of metals' oxides they are 44 (54%) too low, and order only 8 of 14 clear pairs rightly. In our own tests, three new searches in place of the one, with an earlier and less thorough way of following them up, moved 102 barriers by 4 kJ/mol (6%) on average, 13 of them by over 10, and by at most 26. Converging and vibrating the structures again in a triple-zeta basis on every atom moved 21 smaller cases' barriers by 1.2 kJ/mol (1.4%) on average, and by at most 4. The forces leave out the grid's response. Adding it, on a finer grid, moved 34 structures' free energies by 0.3 kJ/mol on average (0.4% of a typical barrier), and by at most 3.", "separate_reactants": {"about": "The zero of every level is the cluster alone at 1 mol/L, and the etchant together with its waters at 13.8 mol/L, which is pure water's 55.3 shared among such clusters, each in the continuum. Its metal has taken up no more water there, so the other levels include any that it then binds.", "cluster": {"centre": "Zr6", "centre's_charge": 1.94, "centre's_neighbours": [{"atoms": "Zr6–N5", "group": "NH(Zr), which leaves", "length_ang": 2.007, "bond_order": 1.05, "charge": -1.04, "hydrogen_bonds_accepted": 0}, {"atoms": "Zr6–F7", "group": "F", "length_ang": 1.962, "bond_order": 0.72, "charge": -0.56, "hydrogen_bonds_accepted": 0, "angle_from_the_leaving_atom": 108}, {"atoms": "Zr6–F8", "group": "F", "length_ang": 1.952, "bond_order": 0.76, "charge": -0.55, "hydrogen_bonds_accepted": 0, "angle_from_the_leaving_atom": 108}, {"atoms": "Zr6–F9", "group": "F", "length_ang": 1.961, "bond_order": 0.72, "charge": -0.56, "hydrogen_bonds_accepted": 0, "angle_from_the_leaving_atom": 107}], "highest_filled_eV": -9.809, "lowest_empty_eV": 0.483}, "etchant_with_its_waters": {"molecules": "4 H₂O", "highest_filled_eV": -11.552}}, "mechanism": "hydrolysis, in which the metal's uptake of water isn't counted as a step of its own", "lowest_path_found": [{"point": "the reactants' complex", "molecules": "Zr₂H₁₂NO₇F₃", "free_energy_at_25_C_kJ_per_mol": {"ωB97M-V": -176.6, "PBE0-D3(BJ)": -147.0, "r²SCAN-D4": -169.2, "LC-ωPBE-D3(BJ)": -177.8, "ωB97M-V in C-PCM": -222.4}, "energy_without_thermal_terms_by_ωB97M-V_kJ_per_mol": -244.6, "centre": "Zr6", "centre's_charge": 1.85, "centre's_neighbours": [{"atoms": "Zr6–N5", "group": "NH₂(Zr), which leaves", "length_ang": 2.302, "bond_order": 0.43, "charge": -0.98, "hydrogen_bonds_accepted": 0}, {"atoms": "Zr6–F7", "group": "F", "length_ang": 2.005, "bond_order": 0.66, "charge": -0.59, "hydrogen_bonds_accepted": 0, "angle_from_the_leaving_atom": 177}, {"atoms": "Zr6–F8", "group": "F", "length_ang": 2.012, "bond_order": 0.63, "charge": -0.61, "hydrogen_bonds_accepted": 0, "angle_from_the_leaving_atom": 87}, {"atoms": "Zr6–F9", "group": "F", "length_ang": 1.988, "bond_order": 0.69, "charge": -0.58, "hydrogen_bonds_accepted": 0, "angle_from_the_leaving_atom": 89}, {"atoms": "Zr6–O10", "group": "OH₂", "length_ang": 2.267, "bond_order": 0.35, "charge": -0.74, "hydrogen_bonds_accepted": 0, "angle_from_the_leaving_atom": 90}, {"atoms": "Zr6–O13", "group": "OH", "length_ang": 2.065, "bond_order": 0.67, "charge": -0.86, "hydrogen_bonds_accepted": 1, "angle_from_the_leaving_atom": 84}]}, {"point": "saddle 1", "what": "Between the two ends of its descents, Zr6–N5 breaks.", "unstable_mode_per_cm": "73i", "that_mode_mostly_changes": ["N5–Zr6"], "free_energy_at_25_C_kJ_per_mol": {"ωB97M-V": -118.4, "PBE0-D3(BJ)": -94.2, "r²SCAN-D4": -115.1, "LC-ωPBE-D3(BJ)": -116.7, "ωB97M-V in C-PCM": -156.3}, "energy_without_thermal_terms_by_ωB97M-V_kJ_per_mol": -178.7, "centre": "Zr6", "centre's_charge": 1.91, "centre's_neighbours": [{"atoms": "Zr6–N5", "group": "NH₂(Zr), which leaves", "length_ang": 3.48, "bond_order": 0.05, "charge": -0.95, "hydrogen_bonds_accepted": 0}, {"atoms": "Zr6–F7", "group": "F", "length_ang": 2.014, "bond_order": 0.63, "charge": -0.61, "hydrogen_bonds_accepted": 0, "angle_from_the_leaving_atom": 80}, {"atoms": "Zr6–F8", "group": "F", "length_ang": 1.963, "bond_order": 0.73, "charge": -0.56, "hydrogen_bonds_accepted": 0, "angle_from_the_leaving_atom": 174}, {"atoms": "Zr6–F9", "group": "F", "length_ang": 1.99, "bond_order": 0.65, "charge": -0.59, "hydrogen_bonds_accepted": 0, "angle_from_the_leaving_atom": 61}, {"atoms": "Zr6–O10", "group": "OH", "length_ang": 2.05, "bond_order": 0.69, "charge": -0.85, "hydrogen_bonds_accepted": 1, "angle_from_the_leaving_atom": 74}, {"atoms": "Zr6–O13", "group": "OH", "length_ang": 2.078, "bond_order": 0.64, "charge": -0.86, "hydrogen_bonds_accepted": 1, "angle_from_the_leaving_atom": 88}]}, {"point": "the products' complex", "molecules": "ZrH₅O₃F₃ + ZrH₇NO₄", "free_energy_at_25_C_kJ_per_mol": {"ωB97M-V": -219.1, "PBE0-D3(BJ)": -198.3, "r²SCAN-D4": -218.7, "LC-ωPBE-D3(BJ)": -222.6, "ωB97M-V in C-PCM": -256.3}, "energy_without_thermal_terms_by_ωB97M-V_kJ_per_mol": -280.9, "centre": "Zr6", "centre's_charge": 1.83, "centre's_neighbours": [{"atoms": "Zr6–N5", "group": "NH₃(Zr), which leaves", "length_ang": 6.302, "bond_order": 0, "charge": -0.81, "hydrogen_bonds_accepted": 0}, {"atoms": "Zr6–O4", "group": "OH", "length_ang": 1.978, "bond_order": 0.91, "charge": -0.84, "hydrogen_bonds_accepted": 0}, {"atoms": "Zr6–F7", "group": "F", "length_ang": 1.988, "bond_order": 0.68, "charge": -0.58, "hydrogen_bonds_accepted": 0}, {"atoms": "Zr6–F8", "group": "F", "length_ang": 2.03, "bond_order": 0.57, "charge": -0.59, "hydrogen_bonds_accepted": 1}, {"atoms": "Zr6–F9", "group": "F", "length_ang": 2.006, "bond_order": 0.63, "charge": -0.61, "hydrogen_bonds_accepted": 0}, {"atoms": "Zr6–O10", "group": "OH₂", "length_ang": 2.263, "bond_order": 0.35, "charge": -0.73, "hydrogen_bonds_accepted": 0}, {"atoms": "Zr6–O13", "group": "OH₂", "length_ang": 2.24, "bond_order": 0.37, "charge": -0.73, "hydrogen_bonds_accepted": 0}]}], "barrier": {"at_25_C_kJ_per_mol": {"ωB97M-V": 58.3, "PBE0-D3(BJ)": 52.8, "r²SCAN-D4": 54.1, "LC-ωPBE-D3(BJ)": 61.1, "ωB97M-V in C-PCM": 66.1}, "range_over_the_methods_kJ_per_mol": 13.3, "that_range_as_percent_of_ωB97M-V's_barrier": 23, "by_ωB97M-V_it_runs": "from the reactants' complex to saddle 1", "its_parts_by_ωB97M-V_kJ_per_mol": {"energy_in_a_vacuum": 60.8, "the_continuum": 5.0, "zero_point_energy": -6.7, "thermal_enthalpy": 0.5, "minus_T_times_entropy": -1.4}, "the_same_rise_by_the_structures'_B3LYP-D4_kJ_per_mol": 53.3}, "rates": [{"celsius": 25, "barrier_by_ωB97M-V_kJ_per_mol": 58.3, "log10_of_the_rate_per_second_in_pure_water": {"ωB97M-V": 2.6, "PBE0-D3(BJ)": 3.5, "r²SCAN-D4": 3.3, "LC-ωPBE-D3(BJ)": 2.1, "ωB97M-V in C-PCM": 1.2}}, {"celsius": 80, "barrier_by_ωB97M-V_kJ_per_mol": 58.1, "log10_of_the_rate_per_second_in_pure_water": {"ωB97M-V": 4.3, "PBE0-D3(BJ)": 5.1, "r²SCAN-D4": 4.9, "LC-ωPBE-D3(BJ)": 3.9, "ωB97M-V in C-PCM": 3.1}}, {"celsius": 160, "barrier_by_ωB97M-V_kJ_per_mol": 57.9, "log10_of_the_rate_per_second_in_pure_water": {"ωB97M-V": 6.0, "PBE0-D3(BJ)": 6.6, "r²SCAN-D4": 6.5, "LC-ωPBE-D3(BJ)": 5.6, "ωB97M-V in C-PCM": 5.0}}], "net_reaction": {"about": "That bond's reaction with the neutral reagent, between separate molecules in the continuum with no explicit water, each at 1 mol/L but for water, which is pure. The form of [NH2][Zr]([OH])([OH])[OH] that is used has NH₃(Zr) and O(Zr) in place of the named form's NH₂(Zr) and OH(Zr), since none was found that is clearly lower by ωB97M-V. Against eight measured equilibria, ωB97M-V's net reactions are 28 kJ/mol (109%) too favourable for the four in which HF replaces a borate's OH, and 6 (47%) off on average for the rest.", "smiles": "O + [OH][Zr]([OH])([OH])[NH][Zr]([F])([F])[F] >> [NH2][Zr]([OH])([OH])[OH] + [OH][Zr]([F])([F])[F]", "free_energy_at_25_C_kJ_per_mol": {"ωB97M-V": -63.1, "PBE0-D3(BJ)": -61.6, "r²SCAN-D4": -67.0, "LC-ωPBE-D3(BJ)": -67.5, "CCSD(T)": -77.4, "ωB97M-V in C-PCM": -47.9}, "energy_without_thermal_terms_by_ωB97M-V_kJ_per_mol": -55.1}, "starts_in_the_search": 12897, "series": ["MF₃–NHM(OH)₃, in which what changes is the element M", "ZrF₃–NHZr(OH)₃ with each etchant"], "structures_ang": {"the separate cluster": ["O 0.910 1.630 2.292", "Zr 0.044 0.120 1.326", "O 1.282 -1.317 0.774", "O -1.541 -0.437 2.387", "N -0.583 0.780 -0.550", "Zr -0.047 -0.054 -2.295", "F 1.909 0.024 -2.418", "F -0.896 0.964 -3.727", "F -0.626 -1.928 -2.252", "H 1.824 1.933 2.192", "H 1.152 -2.274 0.700", "H -2.240 -1.053 2.127", "H -1.188 1.612 -0.557"], "the reactants' complex": ["O 0.011 1.287 -2.846", "Zr 0.649 0.253 -1.257", "O 1.039 -1.491 -0.214", "O 2.427 1.100 -0.969", "N -0.274 1.485 0.366", "Zr -0.910 0.664 2.421", "F -1.426 -0.130 4.189", "F 0.651 1.675 3.190", "F -2.198 2.170 2.577", "O 0.664 -0.960 2.260", "O -1.478 -0.646 -1.204", "O 1.164 -1.247 -2.970", "O -2.060 -0.648 1.317", "H -0.474 1.045 -3.646", "H 0.712 -2.365 -0.465", "H 3.098 0.976 -0.284", "H 0.327 2.296 0.541", "H -1.799 -0.715 -0.242", "H 1.522 -0.798 2.682", "H -1.138 1.873 -0.031", "H -2.159 -0.153 -1.687", "H 1.771 -1.987 -2.808", "H 1.355 -0.917 -3.863", "H 0.854 -1.249 1.297", "H -2.329 -1.519 1.644"], "saddle 1": ["O -1.210 -2.921 -0.553", "Zr -0.785 -0.676 -1.251", "O -2.720 -0.599 -1.787", "O 1.072 -1.258 -0.102", "N -0.216 1.298 -1.431", "Zr 1.301 2.234 1.558", "F 2.210 3.501 0.283", "F 2.153 2.967 3.168", "F -0.449 3.053 1.083", "O 2.455 0.726 0.784", "O -1.464 -0.346 0.883", "O 0.061 -1.414 -2.898", "O 0.210 0.739 2.504", "H 0.924 -1.817 -3.062", "H 3.147 0.952 0.144", "H 1.032 -1.961 0.565", "H -0.613 2.080 -0.908", "H -2.341 0.039 1.024", "H 1.646 -0.505 0.273", "H 0.479 1.662 -2.084", "H -0.826 0.078 1.559", "H -1.517 -3.530 -1.245", "H -1.827 -3.034 0.188", "H -3.388 -1.286 -1.657", "H 0.668 0.018 2.963"], "the products' complex": ["O 0.737 1.464 1.674", "Zr -1.172 0.697 1.385", "O -2.016 1.469 3.019", "O 1.672 -1.158 -3.630", "N -3.319 -0.322 1.017", "Zr 2.220 -0.204 -1.986", "F 3.436 1.115 -2.844", "F 0.747 1.190 -1.903", "F 3.762 -1.368 -1.445", "O 0.819 -1.655 -0.960", "O -1.485 1.563 -0.372", "O -0.432 -1.182 1.267", "O 2.504 0.475 0.130", "H 1.799 0.897 0.752", "H -2.783 2.060 3.049", "H 1.122 -1.904 -3.902", "H -3.597 -0.942 1.783", "H 3.122 -0.020 0.689", "H -3.338 -0.887 0.164", "H -4.067 0.371 0.922", "H -0.747 1.505 -1.017", "H 0.225 -2.189 -1.509", "H -0.447 -1.879 1.938", "H 0.353 -1.500 -0.075", "H 0.886 2.404 1.853"]}, "run_times": ["search by a learned potential (OrbMol-v2) plus a model of solvation (25 atoms): 651 s on 32 vCPUs (AMD EPYC).", "convergence of saddles, with the descents to their ends, by B3LYP-D4 in C-PCM water, in PySCF, 2 runs (25 atoms): 569 to 836 s each on 16 vCPUs (AMD EPYC, Intel Xeon).", "relaxation of the lowest candidates by B3LYP-D4 in C-PCM water, in PySCF, 3 runs (25 atoms): 553 to 679 s each on 16 vCPUs (AMD EPYC).", "search by a learned potential (OrbMol-v2) plus a model of solvation, 7 runs (10 to 25 atoms): 28 to 864 s each on 16 vCPUs (AMD EPYC, Intel Xeon).", "vibrations by B3LYP-D4 in C-PCM water, in PySCF, 4 runs (25 atoms): 579 to 1,217 s each on 32 vCPUs (AMD EPYC, Intel Xeon).", "def2-TZVPD single points in PySCF, in four functionals in SMD water, and in ωB97M-V also in C-PCM and a vacuum, 5 runs (25 atoms): 644 to 1,278 s each on 8 vCPUs (AMD EPYC).", "relaxation of the lowest candidates by B3LYP-D4 in C-PCM water, in PySCF (13 atoms): 342 s on 8 vCPUs (AMD EPYC).", "vibrations by B3LYP-D4 in C-PCM water, in PySCF (13 atoms): 264 s on 16 vCPUs (AMD EPYC).", "relaxation of the lowest candidates by B3LYP-D4 in C-PCM water, in PySCF, 4 runs (3 to 12 atoms): 17 to 133 s each on 4 vCPUs (AMD EPYC).", "vibrations by B3LYP-D4 in C-PCM water, in PySCF, 4 runs (3 to 12 atoms): 7 to 235 s each on 4 vCPUs (AMD EPYC, Intel Xeon).", "search by a learned potential (OrbMol-v2) plus a model of solvation, 3 runs (3 to 10 atoms): 10 to 226 s each on 4 vCPUs (AMD EPYC).", "def2-TZVPD single points in PySCF, in four functionals in SMD water, and in ωB97M-V also in C-PCM and a vacuum, 5 runs (3 to 13 atoms): 18 to 357 s each on 4 vCPUs (AMD EPYC)."]}